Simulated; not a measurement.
{"formula": "BiAlS2", "space_group": "P2/c", "property": "band gap", "method": {"name": "HSE06, without phonons or spin–orbit coupling, but for the values that name the coupling", "program": "dft", "known_error": "In our tests HSE06 closed several narrow gaps, of up to 0.3 eV, and an optical one of 0.75 eV. A zero can also be false where the real crystal has a lower symmetry."}, "notes": ["The calculation keeps the crystal's symmetry, so it could miss a gap that needs orbitals or charges to order, or atoms to pair."], "values": {"band_gap_eV": 0.0, "band_gap_with_spin_orbit_eV": 0.0}, "structure": {"cell": {"a": 8.429, "b": 3.515, "c": 6.127, "beta": 103.75}, "sites": [["Bi", "2e", 0, 0.2001, 0.25], ["Al", "2f", 0.5, 0.7505, 0.25], ["S", "4g", 0.3416, 0.2473, 0.365]], "relaxed_in": "r²SCAN", "starting_structure": "a calculated one from the Alexandria database"}, "ground_state": {"method": "r²SCAN", "program": "dft", "energy_above_hull_meV_per_atom": 30, "band_gap_eV": 0.0, "band_gap_with_spin_orbit_eV": 0.0, "magnetic_order": "none"}, "notes_on_the_results": {"notes": ["When HSE06 is made self-consistent with spin–orbit coupling, there is still no gap."]}, "run_times": {"this_property": ["HSE06 single point with band energies (8 atoms, 96 k-points, bands at 6 k-points): 72 s on 16 vCPUs (Intel Xeon 6975P-C).", "r²SCAN+SOC single point with band energies (8 atoms, 144 k-points, with a search for the band edges over many further k-points): 12 s on 16 vCPUs (AMD EPYC).", "HSE06+SOC single point with band energies (8 atoms, 96 k-points, bands at 5 k-points): 2.0 min on 16 vCPUs (AMD EPYC).", "Together these used 55 vCPU-minutes."]}}